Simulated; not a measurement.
{"formula": "Mg2MnAl3S8", "space_group": "R-3m", "property": "lattice thermal conductivity", "of": {"temperature_K": 300}, "method": {"name": "the phonons' Boltzmann equation with three-phonon, four-phonon and isotope scattering but none by electrons or spins, and wave-like tunnelling between branches, on forces from r²SCAN", "program": "The DFT code, phono3py 4.13 and FourPhonon 1.3, with our own scripts for the force constants", "known_error": "In our test on six metals, against the lattice's part in published calculations that have the electrons' scattering, three came within 15% and three were about 2 to 4 times too high, and four carbides and nitrides that we checked for their high values were 4 to 9 times too high."}, "notes": ["The crystal is taken as perfectly ordered, and any mixing of its elements on one kind of site, as in a solid solution, would usually lower the conductivity, and greatly if their masses differ widely.", "The conductivity is a mean over directions, for the perfect lattice as it is at 0 K, whether or not that survives to this temperature.", "The force constants were fitted to the forces in 86 randomly displaced supercells, without the long-range forces of Born charges, which need a gap.", "The forces are those of the ferromagnetic state that was calculated, at 0 K. Heat that the spins carry is left out, and so is their scattering of phonons. That scattering would lower the lattice's part, above all where the spins are disordered.", "In r²SCAN the crystal has no gap, or one of under 0.1 eV. Heat that electrons carry, which is most of a good metal's, is left out, and so is their scattering of phonons. In our test, InAs, InSb and black phosphorus, whose calculated gaps are under 0.1 eV, came within 13% of their measured conductivities. Cu, TiC and θ-TaN came within 15% of the lattice's part in published calculations that have that scattering, but W was 4 times as high. Al was about 2 to 3.5 times as high as published even without it. TiN, HfN, TaC and NbC, which were checked for their high values, were 4 to 9 times as high as published lattice parts.", "The strongest bonds set the cubic forces' share, which says little of a loosely held atom.", "The carriers' medians are weighted by the heat that each mode carries, and that of the free path needn't be the product of the other two. These medians follow whichever modes still carry the heat, so more scattering can raise them.", "Branches are counted from the lowest at each wavevector.", "The phonons' mesh has 729 wavevectors, and a listed mode's share of the heat is that of all its equivalent wavevectors together. The modes nearest Γ also stand for the longer waves that the mesh misses, so their shares, and those of the lowest frequencies, depend on the mesh.", "Tunnelling between branches is in the conductivity, and is left out of the shares of the heat and of the medians.", "An element's sites are numbered in the order in which the structure lists them.", "The heat capacity and the diffusivity too are the vibrations' alone.", "The supercells' electrons are smeared by 0.2 eV, which weakens any anomaly that comes from the Fermi surface.", "Wavevectors q are in the reciprocal axes of the conventional cell.", "The remaining notes are on the crystal's structure and ground state.", "Without a U, r²SCAN can turn an insulating sulfide or selenide with moments into a metal, as r²SCAN did GaV₄S₈ in our tests, though most such metals had no gap in HSE06 either.", "r²SCAN can give a metal moments that are too large, or that the real one lacks, and can choose the wrong order."], "caution": "The crystal's structure or ground state is in some doubt; see the notes after the results.", "values": {"conductivity_W_per_m_K": 6.1, "conductivity_by_axis_W_per_m_K": {"a": 6.3, "b": 6.3, "c": 5.8}, "isotopically_pure_conductivity_W_per_m_K": 6.1, "conductivity_in_100_nm_grains_W_per_m_K": 4.0, "conductivity_by_axis_within_one_100_nm_grain_W_per_m_K": {"a": 4.1, "b": 4.1, "c": 3.7}, "frequency_below_which_heat_is_carried_in_100_nm_grains_cm-1": {"50%": 81, "90%": 227}, "percent_of_heat_by_the_lowest_three_branches_in_100_nm_grains": 64, "lattice_thermal_diffusivity_mm2_per_s": 3.2, "isochoric_heat_capacity_MJ_per_m3_K": 1.91, "heat_carriers": {"median_free_path_nm": 48, "median_speed_km_per_s": 3.8, "median_lifetime_ps": 11, "percent_of_heat_capacity_that_carries_half_the_heat": 0.72}, "frequency_below_which_heat_is_carried_cm-1": {"50%": 64, "90%": 200}, "percent_of_heat_by_frequency_cm-1": {"0 to 25": 8, "25 to 50": 31, "50 to 75": 23, "75 to 100": 14, "100 to 125": 3, "125 to 150": 4, "150 to 175": 4, "175 to 200": 4, "200 to 225": 3, "225 to 250": 2, "over 250": 5}, "percent_of_heat_by_branch": {"1": 19, "2": 35, "3": 23, "4": 1, "5": 2, "6": 2, "7 to 42": 18}, "modes_that_carry_the_most_heat": [{"branch": 3, "at": "q = (1/9, 0, 0)", "equivalent_wavevectors": 6, "frequency_cm-1": 43, "speed_km_per_s": 7.3, "lifetime_ps": 40, "percent_of_heat": 8.2}, {"branch": 2, "at": "q = (1/9, 0, 0)", "equivalent_wavevectors": 6, "frequency_cm-1": 23, "speed_km_per_s": 4.2, "lifetime_ps": 72, "percent_of_heat": 4.9}, {"branch": 2, "at": "q = (1/9, 0, 1/3)", "equivalent_wavevectors": 6, "frequency_cm-1": 37, "speed_km_per_s": 4.5, "lifetime_ps": 48, "percent_of_heat": 3.5}, {"branch": 3, "at": "q = (0, 0, 1/3)", "equivalent_wavevectors": 2, "frequency_cm-1": 47, "speed_km_per_s": 7.2, "lifetime_ps": 37, "percent_of_heat": 3.1}, {"branch": 1, "at": "q = (0, 1/9, 1/3)", "equivalent_wavevectors": 6, "frequency_cm-1": 35, "speed_km_per_s": 4.8, "lifetime_ps": 32, "percent_of_heat": 2.7}, {"branch": 2, "at": "q = (0, 1/9, 1/3)", "equivalent_wavevectors": 6, "frequency_cm-1": 36, "speed_km_per_s": 4.1, "lifetime_ps": 38, "percent_of_heat": 2.3}, {"branch": 3, "at": "q = (1/9, 0, 1/3)", "equivalent_wavevectors": 6, "frequency_cm-1": 60, "speed_km_per_s": 6.7, "lifetime_ps": 14, "percent_of_heat": 2.3}, {"branch": 2, "at": "q = (1/9, 1/9, 0)", "equivalent_wavevectors": 6, "frequency_cm-1": 45, "speed_km_per_s": 4.3, "lifetime_ps": 40, "percent_of_heat": 2.3}], "heat_capacity_weighted_anharmonic_linewidth_percent_of_frequency": 2.0, "cubic_forces_at_classical_thermal_displacements_percent_of_harmonic": 18, "four_phonon_percent_of_heat_carrying_phonons_scattering": 4, "tunnelling_percent_of_conductivity": 8}, "structure": {"cell": {"a": 7.204, "c": 17.741}, "sites": [["Mg", "6c", 0, 0, 0.3749], ["Mn", "3a", 0, 0, 0], ["Al", "9d", 0.5, 0, 0.5], ["S", "6c", 0, 0, 0.2385], ["S", "18h", 0.1519, 0.8481, 0.0892]], "relaxed_in": "r²SCAN", "starting_structure": "a calculated one from the Materials Project"}, "ground_state": {"method": "r²SCAN", "program": "dft", "energy_above_hull_meV_per_atom": 31, "magnetic_order": "ferromagnetic"}, "notes_on_the_results": {"notes": ["The conductivity would be 4% higher without four-phonon scattering, and 1% lower in the relaxation-time approximation.", "Our own correction for the longest sound waves, which phono3py's mesh samples poorly, gives 12% of the conductivity.", "The grains' walls are taken to scatter every phonon. The conductivity in grains includes 0.49 W/(m K) of tunnelling, which was calculated again with the walls' scattering added to the modes' widths. The values by axis within one grain include tunnelling.", "Tunnelling isn't calculated again for the mean values without four-phonon scattering and with one isotope of each element, but is held at 0.49 W/(m K).", "By the fitted force constants, the lowest optical mode at Γ is 125 cm⁻¹, with 39% of its kinetic energy on S (24% on S2 and 15% on S1), 37% on Mn and 24% on Al; and the lowest mode of the waves that double the cell, at q = (0, 0, 3/2), is 59 cm⁻¹, moving the atoms mostly perpendicular to c, with 62% of its kinetic energy on S (44% on S2 and 18% on S1) and 30% on Al. A mode can be low because its atoms are heavy, so these shares needn't show which atom is held most loosely.", "A separate calculation of its harmonic spectrum, by frozen waves, found no imaginary mode at its own wavevectors.", "The remaining notes are on the crystal's structure and ground state.", "The Mn ions lie on a symmetry axis and, by a rough count from the net moment, may have their d level partly filled, and no run started from a Jahn–Teller distortion that alternates from ion to ion. So r²SCAN could have missed a gap that needs such a distortion, or an order of the orbitals or charges.", "The ground state's Fermi level lies about 0.4 eV below a gap of about 0.9 eV, with 1 hole between them for every 14 atoms."]}, "run_times": {"this_property": ["Drawing of randomly displaced supercells: 1 s on 4 vCPUs (AMD EPYC).", "r²SCAN single point, 90 runs (spin-polarised): from 19 s (56 atoms, 16 k-points) to 88 s (70 atoms, 40 k-points) on 16 vCPUs, summing to 58 min.", "phono3py and FourPhonon, phonon Boltzmann transport with three-phonon scattering and randomly sampled four-phonon processes, after a fit of force constants to given forces (14 atoms, 729 three-phonon q-points): 6.9 min on 16 vCPUs (AMD EPYC).", "Together these used 17 vCPU-hours."]}}